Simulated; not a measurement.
{"formula": "LuBi2O4Br", "space_group": "P4/mmm", "property": "phonon spectrum", "method": {"name": "harmonic phonons by finite displacements in r²SCAN", "program": "The DFT code for the forces and phonopy 4.13 for the interpolation, with our own scripts for the force constants and sums", "known_error": "In our tests of r²SCAN on insulators without moments, the highest optical frequency at Γ, without any longitudinal shift, was typically 1.3% from the measured one (91 crystals) and the entropy at 298 K 1.2% (62), with nine in ten within about 6 and 4%, but one soft polar mode was 30% too low."}, "notes": ["The force constants are from frozen waves at 7 distinct wavevectors, on a superlattice that is at least 10 Å across.", "The LO–TO splitting is from Born charges and ε∞ found by perturbation theory with r²SCAN.", "The sums over the modes are given whether or not the crystal survives to each temperature, and leave out anharmonicity and thermal expansion.", "An instability between the calculated wavevectors could be missed, as could a weak one to a uniform strain.", "The Debye temperature is that of a Debye spectrum with the same mean frequency, and can lie far from the usual one, which rests on the sound waves.", "The dispersion's lines are in the reciprocal axes of the conventional cell, and run from Γ up to the wave that doubles the primitive cell. A point with * is interpolated, which is least sure for the lowest branches, and can make a real mode imaginary. At ζ = 0 the longitudinal modes have their shift for that direction.", "The vibrations are calculated without spin–orbit coupling, which can shift them with such heavy atoms.", "The remaining notes are on the crystal's structure and ground state.", "The gap in r²SCAN is typically 20 to 30% too narrow, by our tests.", "With spin–orbit coupling a gap in r²SCAN is usually too narrow, so it needn't be nearer the real one than the gap without."], "structure": {"cell": {"a": 3.848, "c": 9.24}, "sites": [["Lu", "1a", 0, 0, 0], ["Bi", "2h", 0.5, 0.5, 0.2662], ["O", "4i", 0, 0.5, 0.1453], ["Br", "1b", 0, 0, 0.5]], "relaxed_in": "r²SCAN", "starting_structure": "a measured one from the Crystallography Open Database"}, "values": {"has_imaginary_modes": false, "highest_frequency_cm-1": 594, "optical_frequencies_at_gamma_cm-1": [58, 58, 72, 72, 78, 102, 102, 127, 189, 264, 264, 273, 273, 306, 417, 446, 470, 470, 473, 473, 554], "frequencies_at_zone_boundary_cm-1": {"Z": [23, 23, 40, 49, 49, 74, 74, 93, 102, 102, 138, 190, 265, 265, 272, 272, 307, 446, 470, 470, 474, 474, 525, 554], "X": [72, 73, 73, 74, 75, 89, 96, 99, 102, 147, 159, 161, 244, 366, 373, 387, 399, 400, 411, 437, 460, 499, 503, 524], "R": [72, 73, 75, 75, 78, 88, 91, 96, 110, 138, 160, 164, 246, 367, 374, 385, 398, 402, 411, 436, 462, 493, 502, 528], "M": [80, 94, 94, 103, 103, 105, 114, 127, 135, 135, 143, 175, 175, 235, 246, 279, 284, 284, 407, 407, 470, 542, 563, 594], "A": [81, 95, 95, 101, 101, 105, 119, 121, 136, 136, 143, 175, 175, 235, 246, 278, 284, 284, 407, 407, 472, 540, 570, 588]}, "dispersion_cm-1": {"(ζ, 0, 0)": {"ζ = 0": [0, 0, 0, 58, 58, 72, 78, 86, 102, 104, 127, 189, 264, 273, 273, 306, 408, 417, 446, 470, 470, 473, 548, 554], "ζ = 1/8*": [19, 31, 47, 63, 69, 73, 80, 90, 101, 109, 130, 178, 276, 282, 285, 311, 411, 411, 440, 467, 471, 476, 542, 552], "ζ = 1/4*": [42, 55, 69, 73, 75, 80, 95, 96, 99, 121, 143, 163, 270, 306, 316, 337, 402, 418, 433, 456, 463, 488, 530, 543], "ζ = 3/8*": [63, 69, 72, 74, 76, 90, 97, 99, 102, 138, 156, 158, 252, 345, 358, 361, 394, 414, 433, 447, 448, 496, 514, 530], "ζ = 1/2": [72, 73, 73, 74, 75, 89, 96, 99, 102, 147, 159, 161, 244, 366, 373, 387, 399, 400, 411, 437, 460, 499, 503, 524]}, "(ζ, ζ, 0)": {"ζ = 0": [0, 0, 0, 58, 58, 72, 78, 86, 102, 104, 127, 189, 264, 273, 273, 306, 408, 417, 446, 470, 470, 473, 548, 554], "ζ = 1/8*": [28, 32, 66, 72, 73, 78, 80, 93, 103, 116, 131, 173, 255, 258, 301, 325, 410, 425, 430, 456, 468, 489, 540, 555], "ζ = 1/4*": [60, 62, 75, 90, 91, 92, 94, 97, 118, 144, 148, 157, 228, 250, 275, 336, 384, 404, 433, 446, 447, 525, 530, 566], "ζ = 3/8*": [77, 86, 89, 94, 99, 100, 104, 119, 123, 145, 166, 169, 200, 234, 252, 303, 312, 325, 420, 425, 460, 535, 557, 584], "ζ = 1/2": [80, 94, 94, 103, 103, 105, 114, 127, 135, 135, 143, 175, 175, 235, 246, 279, 284, 284, 407, 407, 470, 542, 563, 594]}, "(0, 0, ζ)": {"ζ = 0": [0, 0, 0, 58, 58, 72, 72, 102, 102, 115, 127, 190, 264, 264, 273, 273, 306, 446, 470, 470, 473, 473, 524, 554], "ζ = 1/8*": [8, 8, 14, 57, 57, 73, 73, 102, 102, 110, 130, 190, 265, 265, 273, 273, 306, 446, 470, 470, 473, 473, 524, 554], "ζ = 1/4*": [15, 15, 27, 54, 54, 73, 73, 102, 102, 103, 134, 190, 265, 265, 273, 273, 306, 446, 470, 470, 474, 474, 524, 554], "ζ = 3/8*": [21, 21, 36, 51, 51, 74, 74, 96, 102, 102, 137, 190, 265, 265, 272, 272, 306, 446, 470, 470, 474, 474, 525, 554], "ζ = 1/2": [23, 23, 40, 49, 49, 74, 74, 93, 102, 102, 138, 190, 265, 265, 272, 272, 307, 446, 470, 470, 474, 474, 525, 554]}}, "density_of_states": {"bin_width_cm-1": 40, "percent_of_modes": [1, 14, 22, 9, 4, 1, 6, 5, 5, 3, 10, 7, 3, 7, 2]}, "mean_frequency_cm-1": 252, "mean_frequency_by_element_cm-1": {"Lu": 118, "Bi": 116, "O": 396, "Br": 86}, "debye_temperature_of_the_mean_frequency_K": 484, "widest_gap_cm-1": 0, "zero_point_energy_meV_per_atom": 46.9, "vibrational_free_energy_meV_per_atom": {"50 K": 46, "100 K": 43, "200 K": 26, "298 K": 1, "600 K": -116, "1000 K": -330}, "vibrational_entropy_J_per_K_mol_atoms": {"50 K": 3.7, "100 K": 10.2, "200 K": 20.8, "298 K": 28.8, "600 K": 44.7, "1000 K": 57.1}, "isochoric_heat_capacity_J_per_K_mol_atoms": {"50 K": 6.7, "100 K": 12.2, "200 K": 18.4, "298 K": 21.3, "600 K": 23.9, "1000 K": 24.6}, "isochoric_specific_heat_at_298_K_J_per_g_K": 0.232, "mean_on_site_force_constant_N_per_m": {"Lu": 174, "Bi": 223, "O": 159, "Br": 37}, "rms_displacement_along_one_axis_at_298_K_Å": {"Lu": 0.077, "Bi": 0.074, "O": 0.085, "Br": 0.119}, "rms_displacement_along_one_axis_at_0_K_Å": {"Lu": 0.032, "Bi": 0.03, "O": 0.056, "Br": 0.051}, "rms_displacement_by_axis_at_298_K_Å": {"Lu": {"c": 0.088, "perpendicular to c": 0.071}, "Bi": {"c": 0.077, "perpendicular to c": 0.073}, "O": {"c": 0.095, "perpendicular to c": 0.08}, "Br": {"c": 0.129, "perpendicular to c": 0.114}}}, "ground_state": {"method": "r²SCAN", "program": "dft", "energy_above_hull_meV_per_atom": 0, "magnetic_order": "none"}, "notes_on_the_results": {"notes": ["The optical frequencies at Γ are without the shift of the longitudinal modes, which takes none above the highest.", "The zone's boundary is listed only where a wave doubles the cell. The softest mode there has 65% of its kinetic energy on Bi and 27% on Lu, and moves the atoms mostly perpendicular to c.", "The spectrum has no gap wider than 6 cm⁻¹."]}, "run_times": {"this_property": ["r²SCAN single point, 9 runs (8 atoms, 256 k-points): 10 to 31 s each on 4 vCPUs (AMD EPYC), summing to 3.7 min.", "r²SCAN single point, 24 runs: from 18 s (16 atoms, 128 k-points) to 55 s (32 atoms, 64 k-points) on 16 vCPUs (AMD EPYC), summing to 12 min.", "r²SCAN DFPT permittivity and Born charges with their ground state (8 atoms, 100 k-points, further k-points of its own for the field's response): 32 s on 4 vCPUs (AMD EPYC).", "phonopy, phonon spectrum and thermal properties from given force constants (8 atoms): 2 s on 4 vCPUs (AMD EPYC).", "phonopy, phonon density of states from given force constants (8 atoms): 2 s on 4 vCPUs (AMD EPYC).", "phonopy, phonon dispersion from given force constants (8 atoms): 2 s on 4 vCPUs (AMD EPYC).", "Together these used 3.4 vCPU-hours."]}}